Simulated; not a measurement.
{"formula": "Ta6CrRu3", "space_group": "P2_1/m", "property": "orbital make-up of the electronic states", "method": {"name": "r²SCAN, with Löwdin's projections of the states", "program": "our DFT code", "known_error": "In our tests on 61 crystals, our DFT code and VASP agreed within 0.05 eV on a centre and 1 point on a share nine times in ten, but another choice of orbitals often changes a share by 10 to 60% of itself, and typically moves a centre by 0.1 eV, or by 0.3 for an early metal's d and 0.7 for a metal's p."}, "notes": ["Our DFT code projects the states on free atoms' orbitals, made orthogonal by Löwdin's method, and our own script averages over energy, so counts and shares are approximate.", "A shell's centre is the mean energy of the middle 80% of its filled states, over all its element's atoms, and its marks are the means around their 10% and 90% points. Its count includes its share of the bonds, so a formally empty shell has one too.", "Energies are from the Fermi level, and states are counted down to −12 eV, or −17 for Ta 5d and Cr 3d. A shell may have gaps between its marks, so its centre is a mean and needn't be a level. Weight in a distant band can pull a mark far out, and the centre too.", "Densities of states are of both spins, and are converged to about 5%, except beside narrow peaks and in dips. Those at the Fermi level are averaged over about 0.1 eV, so beside a steep edge they take in its tail.", "The rest of the states lies in shells that aren't named, such as most elements' outer s, or in no orbital, as between the atoms. Most metals' empty p shells aren't projected on, so their neighbours' counts and shares take in part of that weight.", "These states are calculated without spin–orbit coupling, which would split Ta 5d.", "The remaining notes are on the crystal's structure and ground state.", "r²SCAN puts the magnetic metals Cr, Fe and Co too low in energy beside many of their compounds, so one that has been made can seem unstable, most of all where that element is among its competing phases."], "values": {"filled_shells": {"Ta 5d": {"electrons_per_atom": 3.9, "centre_eV": -2.76, "lower_mark_eV": -5.0, "upper_mark_eV": -0.8}, "Cr 3d": {"electrons_per_atom": 5.2, "centre_eV": -1.67, "lower_mark_eV": -3.6, "upper_mark_eV": -0.5}, "Ru 4d": {"electrons_per_atom": 7.3, "centre_eV": -3.37, "lower_mark_eV": -5.1, "upper_mark_eV": -1.6}}, "states_at_the_fermi_level_per_eV_per_atom": 0.32, "mean_states_per_eV_per_atom_in_ranges_from_the_fermi_level": {"−1.5 to 0 eV": 0.78, "−0.3 to 0 eV": 0.47, "0 to 0.3 eV": 0.33, "0 to 1.5 eV": 0.93}, "shares_at_the_fermi_level_percent": {"Ta 5d": 47, "Ru 4d": 21, "Cr 3d": 16, "the rest": 16}, "states_at_the_fermi_level_per_eV_per_atom_of_its_element": {"Ta 5d": 0.25, "Cr 3d": 0.51, "Ru 4d": 0.23}}, "structure": {"cell": {"a": 7.769, "b": 4.464, "c": 9.501, "beta": 105.58}, "sites": [["Ta", "2e", 0.0481, 0.25, 0.3985], ["Ta", "2e", 0.26, 0.25, 0.9998], ["Ta", "2e", 0.349, 0.25, 0.301], ["Ta", "2e", 0.448, 0.25, 0.6046], ["Ta", "2e", 0.645, 0.25, 0.1925], ["Ta", "2e", 0.8481, 0.25, 0.8042], ["Cr", "2e", 0.5479, 0.25, 0.9005], ["Ru", "2e", 0.1467, 0.25, 0.7011], ["Ru", "2e", 0.7574, 0.25, 0.4968], ["Ru", "2e", 0.9478, 0.25, 0.0991]], "relaxed_in": "r²SCAN", "starting_structure": "a calculated one from the Alexandria database"}, "ground_state": {"method": "r²SCAN", "program": "our DFT code", "energy_above_hull_meV_per_atom": 27, "magnetic_order": "none"}, "notes_on_the_results": {"notes": ["Within 1.5 eV of the Fermi level the density of states, per eV and atom and averaged over about 0.1 eV, is highest (1.30) at +1.15 eV. Within 1.5 eV of the Fermi level it is lowest (0.30) at +0.10 eV."]}, "run_times": {"this_property": ["Our DFT code, r²SCAN single point with density of states (20 atoms, 160 k-points, 945-point k-mesh for the density of states): 2.7 min on 16 vCPUs (Intel Xeon)."]}}